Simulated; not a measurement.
{"formula": "BaBe2Si2O7", "space_group": "Pmn2_1", "property": "point defect", "of": {"defect": "Si on Be's site"}, "method": {"name": "r²SCAN supercell at one k-point, searched from several starting structures in PBEsol, corrected for its size, and set against HSE06's band edges", "program": "VASP 6.6.1, with our DFT code for the band edges and the permittivity, and pydefect 0.10.1 for the correction"}, "notes": ["Charges from +2 to −4 were calculated, in a supercell of 96 atoms whose images lie 9.8 Å apart. There, at one mean-value k-point, away from Γ, VASP relaxed 29 defect structures with PBEsol, and then, with r²SCAN, the best at each charge that the defect held. A relaxation stops, often at its first step in the second functional, once it is predicted to gain under 4 meV more in the first or 8 meV in the second, and that gain is counted. One that runs out of steps may have up to 50 meV left. The size correction (after Kumagai and Oba) uses a static permittivity of 8.7 to 9.5 by axis.", "The remaining notes are on the crystal's structure and ground state.", "The gap in r²SCAN is typically 20 to 30% too narrow, by our tests."], "caution": "Some of these results are doubtful; see the notes after them.", "structure": {"cell": {"a": 11.648, "b": 4.918, "c": 4.675}, "sites": [["Ba", "2a", 0, 0.2027, 0], ["Be", "4b", 0.2491, 0.8308, 0.007], ["Si", "4b", 0.1285, 0.675, 0.5209], ["O", "2a", 0, 0.7751, 0.4093], ["O", "4b", 0.133, 0.7302, 0.8603], ["O", "4b", 0.1394, 0.3553, 0.4522], ["O", "4b", 0.2231, 0.8663, 0.3579]], "relaxed_in": "r²SCAN", "starting_structure": "a measured one from the Crystallography Open Database"}, "values": {"host_band_gap_eV": 7.64, "stable_charges": [2, 0, -2], "further_charges_may_be_stable": true, "transition_levels": [{"charges": "+2/0", "above_valence_band_eV": 5.22, "below_conduction_band_eV": 2.42}, {"charges": "0/-2", "above_valence_band_eV": 6.6, "below_conduction_band_eV": 1.04}], "formation_energy_with_fermi_level_at_valence_band_top_eV": {"+2": -7.2, "+1": -1.51, "0": 3.23, "-1": 9.92, "-2": 16.43}, "formation_energy_with_fermi_level_in_mid_gap_eV": 0.44, "growth_for_these_energies": {"favours_the_defect": "most", "chemical_potentials_from_elements_at_0_K_eV": {"Si": 0.0, "Be": -1.71}, "in_equilibrium_with": ["elemental Si", "solid BaSi₂O₅ from the Materials Project", "solid SiO₂ from the Materials Project"]}, "opposite_growth": {"chemical_potentials_from_elements_at_0_K_eV": {"Si": -7.39, "Be": -4.86}, "in_equilibrium_with": ["O₂ gas at 1000 K and 1 bar", "solid BaBeSiO₄ from our own calculations", "solid BeO from the Materials Project"], "adds_to_formation_energy_eV": 4.25}, "capture_of_a_carrier": {"charge_before": 0, "captures": "hole", "zero_phonon_line_eV": 4.74, "relaxation_energy_eV": 2.98, "mean_phonon_energy_meV": 52, "huang_rhys_factor": 56.8, "classical_barrier_to_nonradiative_capture_eV": 0.26, "emission_peak_if_radiative_eV": 1.77, "emission_width_at_300_K_eV": 1.06}}, "ground_state": {"method": "r²SCAN", "program": "our DFT code", "energy_above_hull_meV_per_atom": 0, "magnetic_order": "none"}, "notes_on_the_results": {"notes": ["Aligned by the mean electrostatic potential, HSE06's valence-band top lies 0.85 eV below r²SCAN's, and its conduction-band bottom 0.18 eV above r²SCAN's, whose gap is 6.60 eV with the supercell's settings. Unless it is said below, a deep level stays put while those edges move, so its depth changes by that edge's shift.", "The level (+2/0) takes more than one electron at once (negative U), and there the charge +1 lies 0.47 eV higher. The level (0/−2) takes more than one electron at once, but there the charge −1 lies 0.09 eV higher, so near that a negative U isn't shown.", "At a charge of +2, it has 4 O at 1.61 to 1.64 Å, where Be had 4 O at 1.59 to 1.68 Å. At a charge of 0, it has 4 O at 1.64 to 1.83 Å, where Be had 4 O at 1.59 to 1.68 Å, and lies 0.4 Å off the site, and one O atom has moved 1.2 Å off its site. At a charge of −2, it has 3 O at 1.67 to 1.78 Å, where Be had 4 O at 1.59 to 1.68 Å (of which 1 O is now 2.81 Å away), and lies 0.7 Å off the site, and one O atom has moved 1.3 Å off its site. At a charge of −4, it has 1 O at 1.94 Å and 2 Si at 2.28 to 2.36 Å, where Be had 4 O at 1.59 to 1.68 Å (of which 3 O are now 2.48 to 2.94 Å away), and lies 1.0 Å off the site, and one O atom has moved 2.3 Å away from the defect's site.", "At a charge of 0 the defect can capture a hole from the valence-band top, which frees 4.74 eV. The atoms then move, by 8.5 amu^½ Å in mass-weighted distance, and give 2.98 eV to phonons, so the emission peaks at 1.77 eV. Of that relaxation, 0.39 eV is the correction for the cell's size, mostly for the ions' polarisation beyond it. The motion and its forces are only those within the cell. By the forces that set off that motion, the phonons' mean energy is 52 meV, and so the Huang–Rhys factor is 57. That makes the band 0.93 eV wide at half its height in the cold, and 1.06 eV at 300 K. The two states' parabolas cross 0.26 eV up, which is the classical barrier to capture without light. Any error in HSE06's gap passes into these energies. This capture is at the level (+1/0), 4.74 eV above the valence-band top and 2.89 eV below the conduction-band bottom. That isn't among the levels above, since the state at a charge of +1 misses being stable by 0.47 eV where it comes nearest. In that state, with one unpaired electron and 52% of the atoms' spin on one Si and one O, it has 4 O at 1.69 to 1.73 Å, where Be had 4 O at 1.59 to 1.68 Å, and lies 0.3 Å off the site. Stiff modes rule the phonons' mean energy, so the Huang–Rhys factor is a lower bound. The hole is taken from its band's edge, though by this method it first traps itself in this crystal, by 0.97 eV, which would lower the zero-phonon line by as much. In our tests in GaN, this method's emission peaks were 0.15 to 0.9 eV too low.", "At a charge of −4, but for the move of the conduction-band bottom to HSE06's, electrons are bound hardly more deeply than in the perfect crystal, if at all, and may lie on the host. So that charge isn't counted. Whether a charge more negative than −2 is stable isn't known, since that turns on an energy that this method can't give.", "These numbers aren't settled, and are only for information. With the Fermi level at the valence-band top, the formation energy came out at 23.86 eV at a charge of −3 and 30.78 eV at −4. Counted from the valence-band top, the runs put the level (−2/−4) at 7.17 eV.", "O₂ is taken as no richer than at 1000 K and 1 bar, and all else is at 0 K. With the Fermi level less than 3.60 eV above the valence-band top its energy is below zero, so it would form until it had pushed the Fermi level back.", "Only the nearest neighbours are listed, so longer bonds may be left out. HSE06 often makes so wide a gap too narrow, by a few tenths of an eV or, in the widest, by over 2 eV, so levels may lie further from one edge or both than is given, and one just inside the true gap may be missed. The edges' error also passes into the formation energies of charged states, and of those with a shallow or localised carrier."], "on_the_method": {"known_error": "This sort of defect wasn't checked systematically, but donors' levels deeper than 0.1 eV were 0.4 eV from measured ones on average, and anion vacancies' 0.6 eV; formation energies were 0.5 eV off for Schottky and Frenkel pairs, nearly all in halides, and a like calculation of neutral oxygen vacancies was 0.8 eV off."}}, "run_times": {"this_property": ["Our DFT code, r²SCAN single point (24 atoms, 32 k-points): 13 s on 4 vCPUs (AMD EPYC).", "Our DFT code, HSE06 single point with band energies (24 atoms, 18 k-points, bands at 2 k-points): 61 s on 16 vCPUs (AMD EPYC).", "Our DFT code, r²SCAN single point with band energies (24 atoms, 72 k-points, bands at 4 k-points): 24 s on 4 vCPUs (AMD EPYC).", "Our DFT code, r²SCAN DFPT Γ-point phonons, permittivity and Born charges with their ground state (24 atoms, 32 k-points, further k-points of its own for the field's response): 42 s on 16 vCPUs (AMD EPYC).", "pydefect, finite-size charge corrections, 33 runs: 2 to 3 s each on 4 vCPUs, summing to 80 s.", "Its runs, timed or not, include those on the perfect crystal, and any on an element, but not those behind its hull of competing phases."]}}